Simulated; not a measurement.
{"formula": "LaIr2Zn2", "space_group": "P4/mmm", "property": "optical response and colour of a metal", "method": {"name": "r²SCAN", "program": "dft", "known_error": "In our tests on 21 metals, its reflectance near 633 nm missed the measured one by 4 percentage points in the median, but by 19 to 28 in copper, TiN and AuAl₂, and in an earlier test by 38 in VN."}, "notes": ["The spectrum is that of independent particles, without local fields or spin–orbit coupling. The free electrons' damping isn't calculated, but taken as 0.1 eV. The transitions between bands are smeared by 0.1 eV, and their lifetimes, which would smooth peaks and dips, are left out.", "A reflectance is a flat surface's at normal incidence, and the colour is that of its mirror reflection in daylight. They and ε are means over polarisations. The film is free-standing and has that mean ε, and the sunlight is AM1.5G. The sphere is far smaller than the wavelength, and a value for a range is a mean over photon energy.", "r²SCAN misplaces the f levels of La, so the transitions from or to them are unreliable.", "The lowest plasmon is taken as the first energy at which ε₁ rises through zero with an ε₂ under 2, or under 5 if that zero is sharp. The strongest peak of energy loss can lie far higher. Over 8 eV ε₁ often grazes zero, so the plasmon can be many eV wide, and another zero could have counted. Its energy hasn't been tested against measurement."], "values": {"unscreened_plasma_energy_of_free_electrons_eV": 4.09, "least_unscreened_plasma_energy_over_polarisations_eV": 3.64, "polarisation_of_plasmon_and_onset": "across c", "lowest_plasmon_eV": 13.16, "interband_onset_eV": null, "reflectance_percent": {"450 nm": 50, "550 nm": 61, "633 nm": 64, "650 nm": 64}, "permittivity_at_633_nm": {"ε1": -6.6, "ε2": 25}, "interband_ε2": {"0.5 eV": 30, "0.75 eV": 27, "1 eV": 30, "1.25 eV": 36, "1.5 eV": 37, "2 eV": 23, "3 eV": 13, "5 eV": 6.9}, "plasmonic_quality_−ε1/ε2_at_633_nm": 0.27, "colour_CIELAB": {"L*": 82, "a*": -1, "b*": 10, "C*": 10}, "sunlight_absorbed_by_an_opaque_piece_percent": 40, "daylight_through_a_10_nm_film_percent": 22, "width_of_hyperbolic_range_eV": 0.0, "absorption_of_a_small_sphere_in_water_um2_per_um3": {"400 to 700 nm": 16, "700 to 1350 nm": 3.8}, "mean_interband_ε2_from_800_to_2500_nm": 32}, "structure": {"cell": {"a": 4.098, "c": 5.63}, "sites": [["La", "1a", 0, 0, 0], ["Ir", "2h", 0.5, 0.5, 0.2246], ["Zn", "2e", 0, 0.5, 0.5]], "relaxed_in": "r²SCAN", "starting_structure": "a calculated one from the Alexandria database"}, "ground_state": {"method": "r²SCAN", "program": "dft", "energy_above_hull_meV_per_atom": 40, "magnetic_order": "none"}, "notes_on_the_results": {"notes": ["The free electrons' plasma energy is 4.09 eV (4.3 across c and 3.6 along c). The plasmon is given for light polarised across c, where the crystal conducts best. That polarisation's ε₁ first rises through zero at 0.85 eV, but with an ε₂ of 25 that is too damped to count as a plasmon. The lowest zero that is sharp, or has little loss, is the plasmon at 13.16 eV.", "Up to 8 eV, the mean ε₂ of the transitions between bands has a local peak of 38 at 1.4 eV. For light polarised across c, the ε₂ of the transitions between bands is already over 1 at 0.3 eV, the lowest energy that is looked at, so no onset is given. A clear window, in which it stays under 1 just above the plasmon, is looked for only where the plasmon lies under 5 eV.", "At 633 nm, by axis, ε is −1.2 + 27i across c and −17 + 19i along c. Depending on the polarisation, it reflects 59% across c and 73% along c, a contrast of 14 points.", "The absorption of a small sphere of it in water has no strong, clear peak between 0.5 and 5 eV, but rises to 75 μm² per μm³ by 5 eV. The sphere's plasmon needs ε₁ near −3.5 and a small ε₂.", "From 5.46 eV to 6.32 eV, ε₁ is negative for one polarisation and positive for another, and that is the widest of several such stretches. But to count as hyperbolic it has to be larger in size than ε₂ in both, and no such range is 0.05 eV wide. Within that stretch it comes nearest at 5.93 eV, where ε is −0.80 + 4.4i across c and 0.83 + 4.6i along c."]}, "run_times": {"this_property": ["r²SCAN single point with independent-particle optics (5 atoms, 640 k-points, 320-point k-mesh for the optics, 89 bands, k·p interpolation between the k-points): 47 s on 4 vCPUs (AMD EPYC)."]}}